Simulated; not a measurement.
{"formula": "CaAgW2O8", "space_group": "P-1", "property": "altermagnetism and spin splitting", "method": {"name": "r²SCAN", "program": "dft", "known_error": "Its classing of a given order agreed with a second analysis for all 137 antiferromagnets in our tests, so it is as sure as the calculated order and structure."}, "notes": ["In the calculated order, spins are opposed in all of the Ag–Ag pairs at 4.99 Å and in none at 5.95 Å. The real crystal's pattern can be another.", "The values leave out spin–orbit coupling.", "The remaining notes are on the crystal's structure and ground state.", "r²SCAN can choose the wrong magnetic order, or give one to a crystal that really has none."], "caution": "The crystal's structure or ground state is in some doubt; see the notes after the results.", "values": {"is_altermagnet": false, "largest_spin_moment_within_a_sphere_μB": 0.39}, "structure": {"cell": {"a": 4.986, "b": 5.954, "c": 6.209, "alpha": 66.36, "beta": 69.02, "gamma": 88.78}, "sites": [["Ag", "1a", 0, 0, 0], ["Ca", "1e", 0.5, 0.5, 0], ["W", "2i", 0.2513, 0.8191, 0.4911], ["O", "2i", 0.1355, 0.1863, 0.3121], ["O", "2i", 0.235, 0.7578, 0.234], ["O", "2i", 0.2951, 0.536, 0.7071], ["O", "2i", 0.356, -0.0016, 0.6944]], "relaxed_in": "r²SCAN", "starting_structure": "a calculated one from the Alexandria database"}, "ground_state": {"method": "r²SCAN", "program": "dft", "energy_above_hull_meV_per_atom": 32, "magnetic_order": "antiferromagnetic"}, "notes_on_the_results": {"notes": ["It isn't an altermagnet, since a translation takes one spin's atoms to the other's, which makes the two spins' bands the same at every k-point. None of the orders that were searched is one.", "The remaining notes are on the crystal's structure and ground state.", "Without a U, the gap in r²SCAN of a compound with moments on an open d shell can be several times too narrow."]}}